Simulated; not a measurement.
{"kind": "a ferroelectric domain wall in a random alloy", "material": "Al₀.₇₅₀Y₀.₂₅₀N", "phase": "wurtzite (P6₃mc), whose non-polar parent has flat hexagonal layers. That phase is assumed, and needn't be the stable one, nor switch in practice", "condition": "on its own relaxed lattice", "wall": "180° wall on (21-30), an IDB* with a kink every 2½ cells, whose step moves those kinks", "method": "Plane-wave PAW DFT at 0 K, with no applied field and no zero-point energy, in the DFT code, whose builds are named with the runs below. The main method is r²SCAN+rVV10, on whose forces the structures were relaxed. The periodic cell has 216 sites and two walls, and is 29 Å long. It holds one random arrangement (number 2), with the guests spread evenly over the planes, and its lattice is the single domain's, relaxed in the host's shape. The wall's energy is the mean of four walls, from two cells in which the domains have changed places, so that the alloy's local preference for either domain cancels. One wall was then put at four places, 1.1 Å apart, which climbing elastic bands join. The learned potential PET-MAD proposed starts and steps. It relaxed 6 shaken copies of each single domain, 11 of each place of the wall and several starting paths for each band, and DFT tried the lowest. A copy of a single domain in which a row had reversed wasn't counted, though in a rich alloy one can be lower. The values in r²SCAN, PBEsol, LDA and HSE06 are single points on the main method's structures, stretched as each one's lattice of the pure host is, which tend to agree better than separate relaxations would. In a rich alloy the pure host's stretch leaves the other methods under stress. The DFT code's energies are on a shifted 2×2×1 k-mesh, at a cutoff of 540 eV (510 in HSE06). Its search for lower electronic states was on for each of those points, which were closed shells, without spin. Each step reverses only two columns, so its barrier goes by the few cations in those, and no mean is given.", "numerical_checks": "One arrangement in a small cell is only a sample. Along one series of AlScN the wall's energy strayed from a smooth trend by up to about 20%. Barriers hold only for the cell that is named, since in AlN eight lone defects' effects on one changed by 100% of their mean size, on average, in a cell of twice the area.", "series": ["The 180° wall on (21-30), an IDB* with a kink every 2½ cells, whose step moves those kinks, in AlN alloyed with Y, in arrangement 2, changing the share of its Al that is replaced", "The 180° wall on (21-30), an IDB* with a kink every 2½ cells, whose step moves those kinks, in AlN with about 25% of its Al replaced, in arrangement 2, changing the guests"], "lab_check": "No measured barrier or binding energy was found, nor any directly measured wall energy, so those are unchecked. The main method met five of six marks on walls' structure and gap, which were set beforehand. At GaN's (10-10) wall one domain's Ga layers lie 7.5 pm along c from the other's N layers, against a measured 8 ± 1 (7% less), and the wall expands by 4.7 pm, against 0 ± 4, which is the miss (1.7% of the planes' spacing; Labat et al., doi:10.1021/acsnano.5b03857). That plane is lower than (11-20), as is seen. The gap there is unchanged within 0.4%, where luminescence suggests a fall of 0.55% (arXiv:1607.04036). That met its mark only barely, so small changes of a gap shouldn't be trusted. In GaN with 31% Sc, the steps between facing columns are 2% larger for the metals, and 15% smaller for N, than those imaged in a film that its authors modelled at that share (arXiv:2312.08645).", "wall_energy_mJ_per_m2": {"r²SCAN+rVV10": 186, "r²SCAN": 175, "PBEsol": 175, "LDA": 186, "HSE06": 171}, "agreement": "The methods agree on the sign of the wall's energy, and span 8% of the largest value.", "frame": "The wall lies in the xy plane, with the domain A above it and B below, and a step moves it upwards, so that B grows. From the non-polar parent, A's cations are shifted against its anions towards +x, and B's towards −x, and at a 90° wall both towards +z as well. A row is a line of atoms along x.", "steps": [{"band": 1, "cations_in_the_rows_that_reverse": {"Al": 3, "Y": 1}, "barrier_upwards_and_downwards_eV": {"r²SCAN+rVV10": [0.627, 0.529], "r²SCAN": [0.626, 0.531], "PBEsol": [0.569, 0.485], "LDA": [0.59, 0.505], "HSE06": [0.611, 0.52]}}, {"band": 2, "cations_in_the_rows_that_reverse": {"Y": 1, "Al": 3}, "top_over_its_first_and_last_end_eV": {"r²SCAN+rVV10": [0.354, 1.028], "r²SCAN": [0.366, 1.019], "PBEsol": [0.325, 0.923], "LDA": [0.325, 0.959], "HSE06": [0.365, 1.016]}, "highest_climb_between_its_images_upwards_and_downwards_eV": {"r²SCAN+rVV10": [0.51, 1.03]}}, {"band": 3, "cations_in_the_rows_that_reverse": {"Al": 3, "Y": 1}, "barrier_upwards_and_downwards_eV": {"r²SCAN+rVV10": [1.262, 0.647], "r²SCAN": [1.261, 0.658], "PBEsol": [1.157, 0.599], "LDA": [1.195, 0.618], "HSE06": [1.258, 0.645]}}], "in_r²SCAN+rVV10": {"lattice_Å": {"a": 3.274, "c": 5.164}, "shift_between_the_domains_as_a_share_of_the_pure_host's": 1.0, "wall's_area_in_the_cell_Å2": 89.5, "pure_host's_wall_energy_mJ_per_m2": 292, "bonds_and_charges": {"about": "An ion's neighbours are the counter-ions within 1.27 times the mean of its three shortest bonds.", "in_a_single_domain": {"Y": {"ions_by_number_of_neighbours": {"4": 24, "5": 3}, "shortest_mean_longest_bond_Å": [2.124, 2.22, 2.729], "least_and_most_Bader_charge": [1.91, 2.0]}, "N": {"least_and_most_Bader_charge": [-2.5, -2.0]}, "Al": {"ions_by_number_of_neighbours": {"4": 81}, "shortest_mean_longest_bond_Å": [1.824, 1.925, 2.073], "least_and_most_Bader_charge": [2.47, 2.5]}}, "within_2.9_Å_of_the_walls": {"Y": {"ions_by_number_of_neighbours": {"4": 10, "5": 2}, "shortest_mean_longest_bond_Å": [2.119, 2.22, 2.769], "least_and_most_Bader_charge": [1.92, 2.01]}, "N": {"least_and_most_Bader_charge": [-2.5, -2.01]}, "Al": {"ions_by_number_of_neighbours": {"4": 36}, "shortest_mean_longest_bond_Å": [1.796, 1.918, 2.109], "least_and_most_Bader_charge": [2.47, 2.5]}}}}, "gap_on_the_k-mesh,_which_misses_Γ,_in_a_single_domain_and_with_the_walls_eV": {"r²SCAN+rVV10": [3.72, 3.65], "HSE06": [4.54, 4.46]}, "structure_in_r²SCAN+rVV10": {"about": "The atoms within 2.9 Å of the plane where the domains were joined, in Å.", "cell": [[10.328, 0.0, 0.0], [0.0, 8.662, 0.0], [-0.151, 3.124, 28.986]], "atoms": ["Y -0.353 2.595 -2.815", "N 2.775 2.521 -2.882", "Al 4.782 2.463 -2.767", "N 7.787 2.509 -2.802", "Al 2.164 4.365 -2.521", "N 0.296 4.625 -2.321", "Al 7.318 4.322 -2.460", "N 5.449 4.188 -2.455", "Al -0.478 7.970 -1.702", "N 2.790 8.192 -2.020", "Y 4.976 8.090 -1.847", "N 7.860 8.041 -1.723", "Al 2.176 1.227 -1.526", "N 0.274 0.986 -1.528", "Al 7.376 1.289 -1.407", "N 5.508 1.440 -1.355", "Al -0.434 5.128 -0.657", "N 2.852 4.767 -0.851", "Al 4.767 4.799 -0.845", "N 7.982 4.948 -0.795", "Y 2.232 6.806 -0.380", "N -0.010 6.900 -0.188", "Al 7.398 6.689 -0.355", "N 5.436 6.478 -0.409", "Y 0.057 1.817 0.495", "N 2.308 1.804 0.340", "Al 5.510 1.931 0.407", "N 7.617 1.880 0.485", "Al 2.889 3.575 0.624", "N -0.327 3.967 0.822", "Al 8.087 3.812 0.739", "N 4.782 3.570 0.497", "Al 0.257 7.442 1.660", "N 2.239 7.574 1.726", "Y 5.321 7.487 1.542", "N 7.594 7.344 1.435", "Al 2.834 0.737 1.849", "N -0.444 0.454 2.159", "Al 8.018 0.455 1.858", "N 4.729 0.925 1.770", "Al 0.408 4.382 2.515", "N 2.344 4.333 2.438", "Y 5.285 4.311 2.425", "N 7.521 4.503 2.378", "Al 8.222 6.186 2.849"]}, "run_times": ["r²SCAN+rVV10 relaxation of the unit cell, with starts or steps proposed by the learned potential PET-MAD, and its Berry phases (4 atoms): 26 s on 8 vCPUs (AMD EPYC).", "r²SCAN+rVV10 relaxations and elastic bands of a clean wall in the DFT code, with starts or steps proposed by the learned potential PET-MAD (108 atoms): 710 s on 8 vCPUs (AMD EPYC).", "r²SCAN+rVV10 single points, with a search for lower electronic states (108 atoms): 142 s on 8 vCPUs (AMD EPYC).", "r²SCAN+rVV10 relaxations of the alloy's two single domains, in the DFT code, with starts or steps proposed by the learned potential PET-MAD (216 atoms): 482 s on 16 vCPUs (AMD EPYC).", "r²SCAN+rVV10 relaxations of the alloy with the wall at one place, in the DFT code, with starts or steps proposed by the learned potential PET-MAD, 5 runs (216 atoms): 198 to 472 s each on 16 vCPUs (AMD EPYC, Intel Xeon).", "r²SCAN+rVV10 elastic bands of one step of the wall, in the DFT code, with starts or steps proposed by the learned potential PET-MAD, 3 runs (216 atoms): 1,594 to 1,940 s each on 16 vCPUs (AMD EPYC).", "r²SCAN+rVV10 single points, with a search for lower electronic states (216 atoms): 1,172 s on 16 vCPUs (AMD EPYC).", "r²SCAN relaxation of the unit cell, with starts or steps proposed by the learned potential PET-MAD, and its Berry phases (4 atoms): 22 s on 8 vCPUs (AMD EPYC).", "r²SCAN single points, with a search for lower electronic states (216 atoms): 1,374 s on 16 vCPUs (AMD EPYC).", "PBEsol relaxation of the unit cell, with starts or steps proposed by the learned potential PET-MAD, and its Berry phases (4 atoms): 20 s on 8 vCPUs (AMD EPYC).", "PBEsol single points, with a search for lower electronic states (216 atoms): 328 s on 16 vCPUs (Intel Xeon).", "LDA relaxation of the unit cell, with starts or steps proposed by the learned potential PET-MAD, and its Berry phases (4 atoms): 17 s on 8 vCPUs (AMD EPYC).", "LDA single points, with a search for lower electronic states (216 atoms): 334 s on 16 vCPUs (AMD EPYC).", "HSE06 relaxation of the unit cell, with starts or steps proposed by the learned potential PET-MAD (4 atoms): 19 s on 8 vCPUs (AMD EPYC).", "HSE06 single points, with a search for lower electronic states (216 atoms): 161 s on one H200."]}